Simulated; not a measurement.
{"formula": "LiNiCl4", "space_group": "P-1", "property": "magnetocrystalline anisotropy and orbital moments", "method": {"name": "r²SCAN with spin–orbit coupling, by second variation with a local stand-in for r²SCAN's exchange–correlation kernel in the spins' response", "program": "dft", "known_error": "Our tests hardly cover such a crystal, and so don't give its error."}, "notes": ["Orbital moments are means over a site's atoms, within atomic spheres, in second variation, and positive where parallel to the atom's spin.", "The finest k-mesh has 512 points, with 134 empty bands and a smearing of 0.05 eV.", "The anisotropy is for 0 K, and includes the dipolar energy. We haven't tested the orbital moments against measurements.", "An element's sites are numbered as they come in the structure.", "The remaining notes are on the crystal's structure and ground state.", "In our tests on five chlorides and bromides, the gap in r²SCAN with a U was up to 1.5 eV too narrow.", "r²SCAN+U+rVV10 can choose the wrong magnetic order, or give one to a crystal that really has none."], "caution": "Some of these results are doubtful; see the notes after them.", "values": {"anisotropy_constant_MJ_per_m3": 0.27, "anisotropy_energy_meV_per_magnetic_atom": 0.2, "easy_axis": "[1 −0.17 0.40]", "hard_axis": "[0.27 1 0.65]", "direction_is_clear_of_the_known_error": null, "orbital_moments_μB": {"spins along [1 −0.17 0.40]": {"Ni": 0.025, "Cl2": 0.001}, "spins along [1 0.30 −0.72]": {"Ni": 0.058, "Cl2": 0.003}}}, "structure": {"cell": {"a": 3.497, "b": 6.041, "c": 5.877, "alpha": 102.83, "beta": 102.25, "gamma": 90.99}, "sites": [["Li", "1a", 0, 0, 0], ["Ni", "1e", 0.5, 0.5, 0], ["Cl", "2i", 0.1288, 0.3939, 0.2358], ["Cl", "2i", 0.4086, 0.1488, 0.766]], "relaxed_in": "r²SCAN+U+rVV10 (U = 2.4 eV on Ni)", "starting_structure": "a calculated one from the Alexandria database"}, "ground_state": {"method": "r²SCAN+U+rVV10", "program": "dft", "energy_above_hull_meV_per_atom": 102, "magnetic_order": "antiferromagnetic"}, "notes_on_the_results": {"notes": ["In the calculated order, spins are opposed in all of the Ni–Ni pairs at 3.50 Å. The real crystal's pattern can be another.", "These values may be far off, even in sign, since it is an insulator whose Ni has 4 of one spin's d orbitals, and 3 of the other's, over 80% full.", "Spin–orbit coupling is added to the collinear state by second variation. In r²SCAN the spin moments within atomic spheres are Ni ±0.95, Cl1 ±0.09, Cl2 ±0.04 μB. This calculation leaves out the U, so its moments and gap differ from the ground state's. Without spin–orbit coupling, and on a rough k-mesh, the gap is about 0.7 eV.", "The easiest direction comes out as [1 −0.17 0.40]. Spins along [1 0.30 −0.72] cost 0.197 meV per magnetic atom more, and along [0.27 1 0.65], the hardest, 0.336. The barrier between the first two is K = 0.267 MJ/m³. In our tests on insulators semilocal functionals have missed by as much as this K, so which direction is easiest is in some doubt.", "In meV per magnetic atom, the energy along [1 0.30 −0.72] less that along [1 −0.17 0.40] is made of +0.192 from spin–orbit coupling in second variation and +0.005 from the dipolar fields of every atom's moment, an anion's too (without a sample's shape). Half the change in each element's spin–orbit energy is Li +0.000, Ni +0.162, Cl +0.035. That splits what two elements cause together equally between them, and would add up to the first part if second order were exact."]}, "run_times": {"this_property": ["r²SCAN single point with force-theorem magnetic anisotropy, 4 runs (12 atoms, 64 k-points, spin-polarised): from 15 s to 68 s (512-point k-mesh for the non-self-consistent bands) on 16 vCPUs, summing to 3.3 min.", "pymatgen, Ewald sums of magnetic dipoles: 1 s on 4 vCPUs (AMD EPYC).", "Together these used 52 vCPU-minutes."]}}